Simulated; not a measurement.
{"formula": "Sn3(P2O7)2", "space_group": "P-1", "property": "effective masses", "method": {"name": "r²SCAN+rVV10 without spin–orbit coupling or phonons, as the bare bands' conductivity masses, averaged over each edge's carriers at 300 K", "program": "The DFT code and BoltzTraP2 26.3.1", "known_error": "We have no test on bands as narrow as its holes', whose masses depend strongly on the functional, and whose real carriers often hop as small polarons, while in our tests the electrons' masses of 12 semiconductors were 8% off HSE06's."}, "notes": ["A carrier's mass is the harmonic mean over directions.", "The distance to the next band is the least at one k-point, among the states within 0.1 eV of the edge.", "Coordinates of k are in the reciprocal axes of the conventional cell.", "The remaining notes are on the crystal's structure and ground state.", "The gap in r²SCAN+rVV10 is typically 20 to 30% too narrow, by our tests."], "caution": "The crystal's structure or ground state is in some doubt; see the notes after the results.", "structure": {"cell": {"a": 5.483, "b": 6.984, "c": 9.005, "alpha": 90.8, "beta": 83.34, "gamma": 68.28}, "sites": [["Sn", "1a", 0, 0, 0], ["Sn", "2i", 0.1545, 0.6077, 0.3292], ["P", "2i", 0.2354, 0.6446, 0.7178], ["P", "2i", 0.3462, 0.3079, 0.9602], ["O", "2i", 0.0742, 0.5802, 0.6139], ["O", "2i", 0.0682, 0.852, 0.7987], ["O", "2i", 0.1938, 0.1801, 0.9073], ["O", "2i", 0.2343, 0.4181, 0.1101], ["O", "2i", 0.3218, 0.4731, 0.8357], ["O", "2i", 0.3558, 0.8135, 0.0604], ["O", "2i", 0.4908, 0.6437, 0.6332]], "relaxed_in": "r²SCAN+rVV10", "starting_structure": "a calculated one from the Alexandria database"}, "values": {"electron_mass_mₑ": 2.0, "electron_masses_by_direction_mₑ": {"along a": 0.74, "at 2° from the normal to the ac plane": 9.0, "normal to the ab plane": 28}, "electron_density_of_states_mass_mₑ": 4.6, "effective_density_of_conduction_states_at_300_K_per_cm3": 2.5e+20, "conduction_bottom_at": "near k = (0.01, 0.25, −0.38)", "distance_to_the_next_conduction_band_eV": 1.0, "hole_mass_mₑ": 3.1, "hole_masses_by_direction_mₑ": {"at 14° from c": 1.7, "at 10° from [110]": 3.8, "at 21° from [1−10]": 9.5}, "hole_density_of_states_mass_mₑ": 3.8, "effective_density_of_valence_states_at_300_K_per_cm3": 1.8e+20, "valence_top_at": "zone-boundary point k = (0.5, 0, 0)", "distance_to_the_next_valence_band_eV": 0.42}, "ground_state": {"method": "r²SCAN+rVV10", "program": "dft", "energy_above_hull_meV_per_atom": 47, "magnetic_order": "none"}, "notes_on_the_results": {"notes": ["The remaining notes are on the crystal's structure and ground state.", "Another structure of this formula, one from the Materials Project in space group P2_1/c, lies 15 meV per atom below the crystal."]}, "run_times": {"this_property": ["r²SCAN+rVV10 single point with band energies, 6 runs (21 atoms, 40 k-points): from 4 s (bands at 1 k-point) to 21 s (bands at 268 k-points) on 16 vCPUs, summing to 85 s.", "BoltzTraP2, band interpolation and Boltzmann transport (21 atoms, 3 bands, 597 irreducible k-points): 6 s on 4 vCPUs (Intel Xeon).", "Together these used 23 vCPU-minutes."]}}